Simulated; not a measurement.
{"formula": "BaAg2GeSeS3", "space_group": "Cm", "property": "effective masses", "method": {"name": "r²SCAN+rVV10 without spin–orbit coupling or phonons, as the bare bands' conductivity masses, averaged over each edge's carriers at 300 K", "program": "The DFT code and BoltzTraP2 26.3.1"}, "notes": ["A carrier's mass is the harmonic mean over directions.", "The distance to the next band is the least at one k-point, among the states within 0.1 eV of the edge.", "Coordinates of k are in the reciprocal axes of the conventional cell.", "The remaining notes are on the crystal's structure and ground state.", "r²SCAN+rVV10 puts Cu's and Ag's filled d levels too high, so such a compound's gap is typically 0.6 to 1.1 eV too narrow, and can close."], "caution": "Some of these results are doubtful; see the notes after them.", "structure": {"cell": {"a": 8.077, "b": 9.672, "c": 6.331, "beta": 129.19}, "sites": [["Ag", "4b", 0, 0.2428, 0], ["Ba", "2a", 0.5018, 0, 0.487], ["Ge", "2a", 0.0178, 0, 0.51], ["Se", "2a", 0.6597, 0, 0.1103], ["S", "2a", 0.0416, 0, 0.8787], ["S", "4b", 0.1689, 0.1897, 0.5043]], "relaxed_in": "r²SCAN+rVV10", "starting_structure": "a calculated one from the Open Quantum Materials Database"}, "values": {"electron_mass_mₑ": 0.22, "electron_masses_by_direction_mₑ": {"at 2° from the normal to the ab plane": 0.19, "along b": 0.2, "at 2° from a": 0.32}, "electron_density_of_states_mass_mₑ": 0.22, "effective_density_of_conduction_states_at_300_K_per_cm3": 2.6e+18, "conduction_bottom_at": "Γ", "distance_to_the_next_conduction_band_eV": 1.96, "hole_mass_mₑ": 0.53, "hole_masses_by_direction_mₑ": {"at 6° from the normal to the ab plane": 0.43, "along b": 0.45, "at 6° from a": 0.88}, "hole_density_of_states_mass_mₑ": 0.54, "effective_density_of_valence_states_at_300_K_per_cm3": 9.9e+18, "valence_top_at": "zone-boundary point k = (1, 0, −0.5)", "distance_to_the_next_valence_band_eV": 1.35}, "ground_state": {"method": "r²SCAN+rVV10", "program": "dft", "energy_above_hull_meV_per_atom": 5, "magnetic_order": "none"}, "notes_on_the_results": {"notes": ["The gap of these bands, 0.82 eV, is well under HSE06's with spin–orbit coupling, 1.43, so a light band's mass is probably too light."], "on_the_method": {"known_error": "These bands' gap is far from HSE06's, which our tests don't cover, and a light band's mass can then be off by a factor of two or more."}}, "run_times": {"this_property": ["r²SCAN+rVV10 single point with band energies, 5 runs (8 atoms, 5×5×5 k-mesh): from 12 s (bands at 256 k-points) to 19 s (bands at 320 k-points) on 16 vCPUs (AMD EPYC), summing to 76 s.", "r²SCAN+rVV10 single point with band energies (8 atoms, 5×5×5 k-mesh, bands at 13 k-points): 15 s on 4 vCPUs (AMD EPYC).", "BoltzTraP2, band interpolation and Boltzmann transport (8 atoms, 2 bands, 526 irreducible k-points): 29 s on 4 vCPUs (AMD EPYC).", "Together these used 23 vCPU-minutes."]}}